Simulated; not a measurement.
{"formula": "SiC", "crystal": "3C-SiC", "space_group": "F-43m", "property": "how much a point defect lowers the lattice thermal conductivity", "of": {"defect": "Fe on C's site", "site": "4c (0.25, 0.25, 0.25)", "charge": 2, "unpaired_electrons": 2, "guest's_distance_from_that_site_in_r²SCAN_Å": 1.02, "masses_amu": {"Fe": 55.8, "C": 12.0}, "1e20_per_cm3_as_percent_of_the_atoms": 0.1}, "series": ["Defects on C's site in 3C-SiC, at a charge of +2, as scatterers of heat", "Fe on C's site in 3C-SiC, at each charge, as a scatterer of heat", "Fe on C's site in different crystals, at a charge of +2, as a scatterer of heat"], "method": {"programs": "VASP 6.6.1 for the forces, phono3py 4.13 for three-phonon scattering and the Boltzmann equation, FourPhonon 1.3 for four-phonon scattering, and our own scripts for the sum over the three lowest branches, isotope scattering (by Tamura's formula), relaxations, force constants and T-matrix", "steps": ["The defect's spin and starting structure were taken from a separate search of ours in VASP, among several structures. By that search's energies in r²SCAN, set against HSE06's band edges, this is its stable charge for Fermi levels from 0.4 to 1.07 eV above the valence-band top, in a gap of 2.23 eV.", "It was relaxed in r²SCAN in supercells of 64 and 216 sites, and from r²SCAN's structure in HSE06 and in PBEsol in 64, each at that method's own lattice constants, in a uniform background charge, with its spin held. Since one k-point can distort a defect in the small supercell, r²SCAN relaxed it there with 4 symmetric ones, and the force that one alone then leaves was taken out of the other two methods' first relaxations. Its distances and stretching constants are given for the large supercell in r²SCAN, and for the small one in the other two. ", "In each of those, force constants were calculated for the guest and its first neighbours, and for any far-moved or spin-bearing atoms and their neighbours, by moves of ±0.02 Å, with symmetry used for equivalent atoms. In r²SCAN's small supercell that was done for the nearest 20 atoms, out to about the second neighbours, and every method takes the outer ones' part from there. HSE06 and PBEsol take the change from the small supercell to the large one from r²SCAN. Further out, to about 8 Å, the change in the force constants comes from the defect's strain and the pure crystal's third-order constants.", "Each phonon's rate of scattering is the T-matrix's, which holds to all orders for one defect in an endless crystal (after Mingo and others, 2010). It's averaged over the defect's orientations, multiplied by the concentration, and added to the phonon's other rates. A rate that is given for a frequency is a weighted mean over the phonons within about 12% of it, each scaled to it as the fourth power (or within about 20% and as the square, for the pure crystal's). So near a sharp resonance it can be far from the rate at that very frequency. Mass and bonds interfere, so their separate parts don't add up to the whole. A resonance here is a frequency at which one scattering channel's phase shift rises through an odd multiple of π/2, where that channel scatters as strongly as it can. It may be sharp or very broad, and is counted only if the shift goes on by at least 0.1π before it falls back. The shifts are found with the crystal's spectrum smoothed over about 0.2% of its highest frequency, so a resonance that needs a sharper feature of that spectrum, such as a flat band's edge, isn't counted. In 200 tests on coarser grids of frequencies and wavevectors, 96% gave the same result within 3%. In the others the lowest resonance moved by up to 60%, or was found on only one grid.", "The pure crystal was relaxed in each method, at 0 K and with no thermal expansion. HSE06's was relaxed in r²SCAN with the hybrid's change in the forces and stress added, as found in a supercell of 64 atoms.", "Its harmonic force constants come from moving each atom by ±0.02 Å, in r²SCAN in a supercell of 216 atoms. HSE06's and PBEsol's are those, plus the method's own difference from r²SCAN in 64 atoms. Each supercell has one k-point, away from Γ, and a cutoff of 420 eV. The dipoles' long-range part has VASP's Born charges in PBEsol, and the electronic permittivity in r²SCAN from our DFT code. It's multiplied by 1.02 in HSE06 and 0.92 in PBEsol, as fitted to their distant force constants.", "Its third- and fourth-order constants were fitted to the forces in small, randomly shaken supercells, in r²SCAN and in PBEsol. HSE06 has no fit of its own. It takes r²SCAN's, with the third order multiplied by 1.02, the ratio of the two methods' cubic forces in one shaken supercell.", "The conductivity is the lattice's alone, with three-phonon, four-phonon and natural isotope scattering, and is a mean over directions unless one is named. Relaxation times were summed over a mesh of 29,791 wavevectors, except in the three lowest branches, which our own script summed over 6,000 distinct ones that crowd towards Γ. There the three- and four-phonon rates are interpolated, with the three-phonon ones near Γ calculated on meshes two and four times as fine. For longer waves than were calculated, both are taken to fall as the square of the frequency. What the full solution of the Boltzmann equation adds to the relaxation times' result was taken from a mesh of 9,261 wavevectors, and the tunnelling between branches was added."], "known_error": "This method missed our pass mark against measurements at 300 K. For 11 impurities that give few free carriers, r²SCAN's added thermal resistivity is typically off by a factor of 1.6, either way, where the mark was 1.5. The worst three are off by 2.5 to 3, and the conductivity itself typically by 22%. Of 21 pairs of their samples that differ clearly, 15 are in the right order. A twelfth impurity gave no result. It's much worse for dopants that give free carriers. For five in Si, 3C-SiC and GaN, the measured added resistivity is typically four times r²SCAN's, and can be far more, probably because the carriers' own scattering is left out. So these values aren't those of a crystal with that many free carriers. The change in the force constants is cut off beyond the nearest atoms, in every method alike. Against r²SCAN's own forces for a frozen sound wave, on ten dopants, that put the bonds' part of the scattering off by about 10% in the middle of the acoustic band, and by a typical factor of 1.5 (2.7 at worst) at the lowest frequencies tested, either way. Against published calculations of 12 defects, r²SCAN's added resistivity is within 40% for nine. For three shallow dopants it's about two to four times smaller than theirs, which we haven't explained."}, "results": {"r²SCAN": {"mean_conductivity_at_300_K_without_free_carriers_W_per_m_K": {"pure": 477, "1e17 per cm³": 474, "1e18 per cm³": 450, "1e19 per cm³": 341, "1e20 per cm³": 171, "1e21 per cm³": 59.6}, "defects_per_cm3_that_lower_it_by": {"a tenth": 2e+18, "half": 3.9e+19}, "with_1e20_defects_per_cm3": {"fall_at_300_K_percent": 64, "added_thermal_resistivity_at_300_K_m_K_per_kW": 3.8, "conductivity_at_300_K_with_part_of_the_scattering_W_per_m_K": {"the change of mass alone": 251, "the change of the bonds alone": 222}, "other_conductivities_W_per_m_K": {"at 200 K": {"pure": 921, "with_defects": 246}, "at 400 K": {"pure": 317, "with_defects": 136}, "at 600 K": {"pure": 190, "with_defects": 98.9}, "with boundaries that limit free paths to 20 nm, at 300 K": {"pure": 37.9, "with_defects": 27.0}, "with boundaries that limit free paths to 100 nm, at 300 K": {"pure": 115, "with_defects": 52.6}, "with boundaries that limit free paths to 1000 nm, at 300 K": {"pure": 282, "with_defects": 81.7}}, "below_which_half_of_the_heat_is_carried_by_relaxation_times_at_300_K": {"frequency_THz": {"pure": 5.7}, "free_path_nm": {"pure": 470}}, "mean_scattering_rates_of_phonons_at_300_K_per_ns": {"2 THz": {"by_the_defects": 0.53, "by_their_mass_alone": 0.18, "by_their_bonds_alone": 0.25, "in_the_pure_crystal": 1.9}, "3 THz": {"by_the_defects": 5.3, "by_their_mass_alone": 1.1, "in_the_pure_crystal": 9.2}, "4 THz": {"by_the_defects": 200, "by_their_mass_alone": 4.6, "by_their_bonds_alone": 6.1, "in_the_pure_crystal": 8.1}, "6 THz": {"by_the_defects": 150, "by_their_mass_alone": 60, "by_their_bonds_alone": 100, "in_the_pure_crystal": 25}, "8 THz": {"by_their_mass_alone": 120, "by_their_bonds_alone": 180, "in_the_pure_crystal": 28}, "12 THz": {"by_their_mass_alone": 46, "by_their_bonds_alone": 120, "in_the_pure_crystal": 100}}}, "lowest_resonance": {"frequency_THz": 4.0}, "the_guest's_neighbours": [{"to": "3 Si", "distance_Å": 2.15, "stretching_constant_eV_per_Å2": 12.7}, {"to": "3 C", "distance_Å": 2.3, "stretching_constant_eV_per_Å2": 1.9}, {"to": "1 Si", "distance_Å": 2.8, "stretching_constant_eV_per_Å2": -1.0}], "C's_neighbours_in_the_pure_crystal": [{"to": "4 Si", "distance_Å": 1.89, "stretching_constant_eV_per_Å2": 10.0}], "principal_stiffnesses_against_moving_that_atom_alone_eV_per_Å2": {"Fe": [6.8, 20.8, 20.8], "C in the pure crystal": [25.4, 25.4, 25.4]}}, "HSE06": {"mean_conductivity_at_300_K_without_free_carriers_W_per_m_K": {"pure": 517, "1e17 per cm³": 513, "1e18 per cm³": 484, "1e19 per cm³": 361, "1e20 per cm³": 177, "1e21 per cm³": 61.5}, "defects_per_cm3_that_lower_it_by": {"a tenth": 1.8e+18, "half": 3.5e+19}, "with_1e20_defects_per_cm3": {"fall_at_300_K_percent": 66, "added_thermal_resistivity_at_300_K_m_K_per_kW": 3.7, "conductivity_at_300_K_with_part_of_the_scattering_W_per_m_K": {"the change of mass alone": 265, "the change of the bonds alone": 232}, "other_conductivities_W_per_m_K": {"at 200 K": {"pure": 986, "with_defects": 253}, "at 400 K": {"pure": 344, "with_defects": 141}, "at 600 K": {"pure": 207, "with_defects": 103}, "with boundaries that limit free paths to 20 nm, at 300 K": {"pure": 39.1, "with_defects": 27.7}, "with boundaries that limit free paths to 100 nm, at 300 K": {"pure": 121, "with_defects": 54.5}, "with boundaries that limit free paths to 1000 nm, at 300 K": {"pure": 305, "with_defects": 84.9}}, "below_which_half_of_the_heat_is_carried_by_relaxation_times_at_300_K": {"frequency_THz": {"pure": 5.8}, "free_path_nm": {"pure": 510}}, "mean_scattering_rates_of_phonons_at_300_K_per_ns": {"2 THz": {"by_the_defects": 0.52, "by_their_mass_alone": 0.18, "by_their_bonds_alone": 0.24, "in_the_pure_crystal": 1.9}, "3 THz": {"by_the_defects": 5.3, "by_their_mass_alone": 1.1, "by_their_bonds_alone": 1.4, "in_the_pure_crystal": 8.5}, "4 THz": {"by_the_defects": 200, "by_their_mass_alone": 4.6, "by_their_bonds_alone": 6.0, "in_the_pure_crystal": 7.4}, "6 THz": {"by_their_mass_alone": 60, "by_their_bonds_alone": 120, "in_the_pure_crystal": 22}, "8 THz": {"by_their_mass_alone": 120, "by_their_bonds_alone": 180, "in_the_pure_crystal": 28}, "12 THz": {"by_the_defects": 140, "by_their_mass_alone": 45, "by_their_bonds_alone": 120, "in_the_pure_crystal": 91}}}, "lowest_resonance": {"frequency_THz": 4.0}, "the_guest's_neighbours": [{"to": "3 Si", "distance_Å": 2.15, "stretching_constant_eV_per_Å2": 12.5}, {"to": "3 C", "distance_Å": 2.29, "stretching_constant_eV_per_Å2": 2.3}, {"to": "1 Si", "distance_Å": 2.8, "stretching_constant_eV_per_Å2": -0.8}], "C's_neighbours_in_the_pure_crystal": [{"to": "4 Si", "distance_Å": 1.88, "stretching_constant_eV_per_Å2": 10.5}], "principal_stiffnesses_against_moving_that_atom_alone_eV_per_Å2": {"Fe": [6.5, 19.8, 19.8], "C in the pure crystal": [26.1, 26.1, 26.1]}}, "PBEsol": {"mean_conductivity_at_300_K_without_free_carriers_W_per_m_K": {"pure": 463, "1e17 per cm³": 459, "1e18 per cm³": 433, "1e19 per cm³": 311, "1e20 per cm³": 132, "1e21 per cm³": 39.6}, "defects_per_cm3_that_lower_it_by": {"a tenth": 1.7e+18, "half": 2.6e+19}, "with_1e20_defects_per_cm3": {"fall_at_300_K_percent": 71, "added_thermal_resistivity_at_300_K_m_K_per_kW": 5.4, "conductivity_at_300_K_with_part_of_the_scattering_W_per_m_K": {"the change of mass alone": 240, "the change of the bonds alone": 150}, "other_conductivities_W_per_m_K": {"at 200 K": {"pure": 892, "with_defects": 179}, "at 400 K": {"pure": 306, "with_defects": 108}, "at 600 K": {"pure": 182, "with_defects": 82.1}, "with boundaries that limit free paths to 20 nm, at 300 K": {"pure": 37.5, "with_defects": 24.7}, "with boundaries that limit free paths to 100 nm, at 300 K": {"pure": 113, "with_defects": 45.2}, "with boundaries that limit free paths to 1000 nm, at 300 K": {"pure": 279, "with_defects": 67.2}}, "below_which_half_of_the_heat_is_carried_by_relaxation_times_at_300_K": {"frequency_THz": {"pure": 5.5}, "free_path_nm": {"pure": 510}}, "mean_scattering_rates_of_phonons_at_300_K_per_ns": {"2 THz": {"by_their_mass_alone": 0.21, "in_the_pure_crystal": 2.6}, "3 THz": {"by_their_mass_alone": 1.3, "in_the_pure_crystal": 8.7}, "4 THz": {"by_their_mass_alone": 5.8, "in_the_pure_crystal": 7.2}, "6 THz": {"by_their_mass_alone": 82, "in_the_pure_crystal": 25}, "8 THz": {"by_their_mass_alone": 94, "in_the_pure_crystal": 32}, "12 THz": {"by_their_mass_alone": 48, "in_the_pure_crystal": 100}}}, "the_guest's_neighbours": [{"to": "1 C", "distance_Å": 2.0, "stretching_constant_eV_per_Å2": 6.9}, {"to": "2 C", "distance_Å": 2.06, "stretching_constant_eV_per_Å2": 6.5}, {"to": "1 Si", "distance_Å": 2.18, "stretching_constant_eV_per_Å2": 11.4}, {"to": "2 Si", "distance_Å": 2.18, "stretching_constant_eV_per_Å2": 10.5}, {"to": "2 Si", "distance_Å": 2.45, "stretching_constant_eV_per_Å2": 4.2}, {"to": "1 Si", "distance_Å": 2.49, "stretching_constant_eV_per_Å2": 2.8}, {"to": "1 Si", "distance_Å": 3.59, "stretching_constant_eV_per_Å2": -1.4}], "C's_neighbours_in_the_pure_crystal": [{"to": "4 Si", "distance_Å": 1.89, "stretching_constant_eV_per_Å2": 10.1}], "principal_stiffnesses_against_moving_that_atom_alone_eV_per_Å2": {"Fe": [15.1, 21.9, 22.1], "C in the pure crystal": [24.3, 24.3, 24.3]}}}, "structure": {"host": {"cell_in_Å": {"r²SCAN": {"a": 4.354}, "HSE06": {"a": 4.344}, "PBEsol": {"a": 4.358}}, "sites_in_r²SCAN": [["Si", "4a", 0.0, 0.0, 0.0], ["C", "4c", 0.25, 0.25, 0.25]], "starting_structure": "a measured one from the Crystallography Open Database"}, "the_guest's_place_in_r²SCAN_as_fractions_of_the_cell": [0.385, 0.115, 0.115], "nearby_atoms_in_r²SCAN_in_Å_from_the_guest_with_x_along_a_and_y_in_the_plane_of_a_and_b": [["Fe", 0.0, 0.0, 0.0], ["Si", -1.96, -0.63, -0.64], ["Si", 0.63, 1.96, -0.63], ["Si", 0.64, -0.63, 1.96], ["C", 1.57, -1.57, 0.59], ["C", -0.59, -1.57, -1.57], ["C", 1.57, 0.59, -1.57], ["Si", 0.49, -2.72, -0.49], ["Si", 2.72, -0.49, -0.49], ["Si", 0.49, -0.49, -2.72], ["Si", -1.62, 1.62, 1.62], ["C", 1.64, 2.83, 0.61], ["C", -2.83, -1.64, 0.61], ["C", -0.61, 2.83, -1.64], ["C", -0.61, -1.64, 2.83], ["C", -2.83, 0.61, -1.64], ["C", 1.64, 0.61, 2.83]]}, "notes": {"on all the methods": ["These values are for this defect alone, spread at random, with no clusters or precipitates. The higher concentrations may be far more than the crystal can dissolve.", "A charged defect comes with free carriers or with other defects that balance its charge, and their own scattering is left out, as is any heat that carriers conduct. For a shallow dopant, the free carriers can scatter more than the dopant does.", "The charge's pull on the ions is included only within the supercell. In 16 tests in r²SCAN, carrying it on to 11 Å by Coulomb's law typically raised the added resistivity by about 10% (from −4 to +21%), so it's probably a little low here, unless other charges screen that pull. The rates at the lowest frequencies typically rose by half, and at most nearly threefold, while some others fell. In 56 more tests it moved the lowest resonance by over 10% in about a tenth, and at most by a factor of two.", "Scattering by the defect's spin, or by its hopping between equivalent distortions, is left out.", "In r²SCAN the guest has moved 1.0 Å off the site of the C that it replaces, so it isn't a plain substitution, and is more like an interstitial beside a vacancy.", "Spin–orbit coupling is left out.", "In r²SCAN, the added resistivity at 1e20 per cm³ changes by 6.1% without the finest mesh of wavevectors, by relaxation times, and by 1.4% if the second neighbours' own force constants come from the strain alone.", "In the small supercell, one k-point leaves a force of up to 0.13 eV/Å in r²SCAN on the structure that was relaxed with several. So the defect feels its periodic images strongly there, and the other methods' differences from r²SCAN are less sure.", "The pure crystal's own force constants and scattering rates were calculated once beforehand, in 93 core-hours, which the runs below leave out.", "VASP prints its BRMIX warning once in a charged cell's first, rough run, since that starts from neutral atoms' density. That one is harmless."], "on PBEsol": ["Its highest filled level lies only 0.27 eV below the lowest empty one of that spin. The force constants are sensitive to that gap, and phonons may also scatter by exciting the electrons, which is left out.", "Relaxed with one k-point, it left r²SCAN's structure. So it was relaxed again with 4 symmetric ones, from both structures. The lower result is used, or that from r²SCAN's if they lie within 3 meV. That structure still differs from r²SCAN's."]}, "run_times": ["r²SCAN relaxation in VASP, 4 runs (64 to 216 atoms): 122 to 1,471 s each on 32 vCPUs (AMD EPYC, Intel Xeon).", "r²SCAN relaxation in VASP (64 atoms): 127 s on 16 vCPUs (AMD EPYC).", "r²SCAN force constants in VASP, 2 runs (64 atoms): 310 to 1,487 s each on 16 vCPUs (Intel Xeon).", "the change in the force constants, and the supercell's stability, 10 runs: 1 to 2 s each on 4 vCPUs (AMD EPYC, Intel Xeon).", "r²SCAN force constants in VASP, 3 runs (216 atoms): 1,856 to 3,859 s each on 32 vCPUs (AMD EPYC).", "the change in the force constants, matched between the supercells, 3 runs: 2 s each on 4 vCPUs (AMD EPYC).", "the T-matrix, and the Boltzmann equation in phono3py, 3 runs: 316 to 404 s each on 16 vCPUs (AMD EPYC, Intel Xeon).", "the scattering's phase shifts, for any resonances, 3 runs: 66 to 99 s each on 16 vCPUs (AMD EPYC, Intel Xeon).", "HSE06 relaxation in VASP (64 atoms): 438 s on 16 vCPUs (AMD EPYC).", "HSE06 single point, with the orbitals' phases, in VASP (64 atoms): 225 s on 16 vCPUs (Intel Xeon).", "HSE06 force constants in VASP (64 atoms): 2,607 s on 16 vCPUs (AMD EPYC).", "PBEsol relaxation in VASP, 3 runs (64 atoms): 48 to 481 s each on 16 vCPUs (AMD EPYC).", "PBEsol force constants in VASP, 2 runs (64 atoms): 634 to 644 s each on 16 vCPUs (AMD EPYC, Intel Xeon).", "PBEsol relaxation in VASP, 2 runs (64 atoms): 276 to 350 s each on 32 vCPUs (AMD EPYC, Intel Xeon)."]}